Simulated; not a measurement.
{"formula": "CrZrO4", "space_group": "P2/c", "property": "electric field gradients and quadrupole couplings", "method": {"name": "r²SCAN+U (U = 1 eV on Cr)", "program": "dft", "known_error": "In our tests on 74 crystals, none a known magnet or with a U, 83 quadrupole couplings lay typically 10% from the measured ones, but small ones can be far off, and in four salts with nearly degenerate d orbitals Fe's Mössbauer splittings were mostly 1.6 to 3 times too large."}, "notes": ["The gradients are for atoms at rest. Vzz is the tensor's principal value of largest size. A coupling is the size of eQVzz/h, for the isotope's tabulated quadrupole moment Q (Stone, IAEA, INDC(NDS)-0833, 2021). A site's number counts its element's sites in the structure's order.", "The gradients are those of the magnetic state, whose order, uneven filling of the orbitals or slight distortion can give a site a gradient or an asymmetry that the structure's symmetry forbids. Where it makes a site's atoms differ, the largest is given. An NQR line leaves out the hyperfine field of that order, which would split it.", "The remaining notes are on the crystal's structure and ground state.", "r²SCAN+U can choose the wrong magnetic order, or give one to a crystal that really has none."], "caution": "Some of these results are doubtful; see the notes after them.", "structure": {"cell": {"a": 4.8, "b": 5.145, "c": 5.019, "beta": 97.66}, "sites": [["Cr", "2e", 0, 0.1835, 0.25], ["Zr", "2f", 0.5, 0.7279, 0.25], ["O", "4g", 0.2431, 0.0571, 0.0174], ["O", "4g", 0.2556, 0.4227, 0.4031]], "relaxed_in": "r²SCAN+U (U = 1 eV on Cr)", "starting_structure": "a calculated one from the Alexandria database"}, "values": {"sites": {"Cr": {"Vzz_1e21_V_per_m2": -8.49, "asymmetry": 0.22, "isotope": "53Cr", "quadrupole_coupling_size_MHz": 30.8, "highest_NQR_line_MHz": 15.5}, "Zr": {"Vzz_1e21_V_per_m2": -6.94, "asymmetry": 0.94, "isotope": "91Zr", "quadrupole_coupling_size_MHz": 29.5, "highest_NQR_line_MHz": 7.89}, "O1": {"Vzz_1e21_V_per_m2": 4.04, "asymmetry": 0.14, "Vzz_axis": "at 15° to its shortest bond (to Cr)", "isotope": "17O", "quadrupole_coupling_size_MHz": 2.5, "highest_NQR_line_MHz": 0.748}, "O2": {"Vzz_1e21_V_per_m2": 4.5, "asymmetry": 0.88, "Vzz_axis": "at 17° to its shortest bond (to Cr)", "isotope": "17O", "quadrupole_coupling_size_MHz": 2.78, "highest_NQR_line_MHz": 0.751}}}, "ground_state": {"method": "r²SCAN+U", "program": "dft", "energy_above_hull_meV_per_atom": 68, "magnetic_order": "antiferromagnetic"}, "notes_on_the_results": {"notes": ["By Löwdin's projections, O1's p orbital along the axis of Vzz holds 1.58 electrons, and the two across it 1.69 each on average; O2's p orbital along the axis of Vzz holds 1.57 electrons, and the two across it 1.68 each on average. These counts move charge from anions to cations, so they compare only between sites with like neighbours, and to about 0.03 electron. In our tests an imbalance of under 0.2 electron followed the gradient poorly.", "Where the asymmetry is near 1, Vzz's sign and axis say little.", "The remaining notes are on the crystal's structure and ground state.", "The electrons with a U may settle in several states, and this is the lowest that a search found in this cell.", "In our tests on oxides of tetravalent or pentavalent Cr, so narrow a gap in r²SCAN with a U was typically a quarter of HSE06's. So it may be several times too narrow, though the only one that we could set against measurement was too wide."]}, "run_times": {"this_property": ["r²SCAN+U single point with electric field gradients (24 atoms, 168 k-points, spin-polarised): 29 s on 16 vCPUs (Intel Xeon).", "r²SCAN+U single point (24 atoms, 168 k-points, spin-polarised): 36 s on 16 vCPUs (Intel Xeon).", "Together these used 17 vCPU-minutes."]}}